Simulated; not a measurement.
{"formula": "K3MoO(SH)S3", "space_group": "Pmn2_1", "property": "large polarons", "method": {"name": "r²SCAN+rVV10, by Fröhlich's model and Feynman's solution of it, from the band masses, the Born charges and the vibrations at Γ, with the response to a field in r²SCAN", "program": "dft", "known_error": "In our tests on six simple semiconductors and halides, the electrons' coupling lay within 20% of the value that follows from measurements in five (listed by Devreese, arXiv:cond-mat/0004497) and was half of it in CuCl (whose measured phonon we took from memory), and holes, edges of d or f bands and compounds of Pb, Bi or Po weren't tested."}, "notes": ["Masses are in electron masses, at the polar phonons' energy from each band edge, and α is the Fröhlich coupling. The model leaves out short-range forces, which can trap a carrier whatever its α.", "Here k is in the reciprocal vectors of the cell that is given.", "The remaining notes are on the crystal's structure and ground state.", "The gap in r²SCAN+rVV10 is typically 20 to 30% too narrow, by our tests."], "structure": {"cell": {"a": 9.506, "b": 6.329, "c": 8.021}, "sites": [["K", "2a", 0, 0.0014, 0], ["K", "4b", 0.229, 0.6087, 0.2578], ["Mo", "2a", 0, 0.9964, 0.5101], ["O", "2a", 0, 0.8694, 0.3184], ["H", "2a", 0, 0.593, 0.8258], ["S", "2a", 0, 0.3423, 0.4796], ["S", "2a", 0, 0.4985, 0.9764], ["S", "4b", 0.1883, 0.8993, 0.6515]], "relaxed_in": "r²SCAN+rVV10", "starting_structure": "a calculated one from the Materials Project"}, "values": {"electron_frohlich_coupling": 4.69, "electron_polaron_binding_meV": 129, "electron_polaron_mass_m_e": 9.2, "hole_frohlich_coupling": null, "hole_polaron_binding_meV": null, "hole_polaron_mass_m_e": null, "mean_longitudinal_polar_phonon_meV": 26}, "ground_state": {"method": "r²SCAN+rVV10", "program": "dft", "energy_above_hull_meV_per_atom": 0, "magnetic_order": "none"}, "notes_on_the_results": {"notes": ["ε∞ is 3.51 and ε₀ is 6.16, and 1/ε∞ − 1/ε₀, as a mean over directions, is 0.123. The longitudinal polar modes that screen most lie between 16 and 62 meV. One mean stands for them only roughly.", "Electrons, at the zone-boundary point k = (0, 0.5, 0): the conductivity mass is 2.4, and α uses ⟨√m⟩² = 2.6. Summed over the polar modes, α is 4.69, and with a mean phonon of 26 meV the length √(ħ/2mω) is 7.6 Å. The polaron is bound by 129 meV, and its mass is 9.2. With the band's anisotropy, the coupling adds to the polaron's mass, to first order, as α = 5.23 would in a round band. By direction and band, the masses run from about 1.5 to 5.3 or more, so one mass stands for them only roughly.", "Holes, at the zone-boundary point k = (0, 0.5, 0): the conductivity mass is 3.8, and α uses ⟨√m⟩² = 3.9. Summed over the polar modes, α is 5.83, and with a mean phonon of 26 meV the length √(ħ/2mω) is 6.2 Å. The polaron is bound by 167 meV, and its mass is 30. With the band's anisotropy, the coupling adds to the polaron's mass, to first order, as α = 6.76 would in a round band. By direction and band, the masses run from about 1.9 to 13 or more, so one mass stands for them only roughly. The polaron's binding and mass are unsure, since so strongly coupled a carrier may well trap itself and hop, which a large polaron's model doesn't describe. None of these numbers for the holes counts as a value, since in r²SCAN+rVV10 another valley at the zone-boundary point k = (0.5, 0, 0.5), or a flat stretch of the band, lies within 0.05 eV of their edge, and the model leaves that out.", "Each band within 0.12 eV of an edge is calculated out to 0.4 Å⁻¹ from it, and interpolated smoothly between the calculated directions. The conductivity mass is from the carriers' mean squared speed in those bands, by Boltzmann's weights. Their kT is set to two fifths of the phonons' energy, so that a parabolic band's current would be carried at that energy.", "For the coupling and the range of masses, a band is taken as a parabola in each direction, which understates α and the polaron's mass where it flattens further out. Where it doesn't reach the phonons' energy, the parabola is fitted where it comes nearest to that, and is rough. In the coupling, a split-off band counts by its Boltzmann factor at 300 K, or is left out if it's over 0.04 eV away and flat in some direction. A polaron's mass is the conductivity mass times the factor that Feynman's whole solution gives for the ellipsoid that best fits its band."]}, "run_times": {"this_property": ["r²SCAN+rVV10 finite-difference Γ-point phonons with their ground state (20 atoms, 36 k-points): 5.7 min on 16 vCPUs (Intel Xeon).", "r²SCAN DFPT permittivity and Born charges with their ground state (20 atoms, 36 k-points, further k-points of its own for the field's response): 21 s on 16 vCPUs (AMD EPYC).", "r²SCAN+rVV10 single point with band energies (20 atoms, 24 k-points, bands at 56 k-points): 33 s on 16 vCPUs (Intel Xeon).", "r²SCAN+rVV10 single point with band energies, 3 runs (20 atoms, 24 k-points, bands at 4 k-points): 28 to 29 s each on 4 vCPUs (Intel Xeon), summing to 86 s.", "Together these used 1.9 vCPU-hours."]}}